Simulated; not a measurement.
{"formula": "FeTeS", "space_group": "Pmn2_1", "property": "electric field gradients and quadrupole couplings", "method": {"name": "r²SCAN", "program": "dft", "known_error": "In our tests on 74 crystals, 83 quadrupole couplings of various elements lay typically 10% from the measured ones, and within 25% four times in five, though small ones can be far off."}, "notes": ["The gradients are for atoms at rest. Vzz is the tensor's principal value of largest size. A coupling is the size of eQVzz/h, for the isotope's tabulated quadrupole moment Q (Stone, IAEA, INDC(NDS)-0833, 2021).", "Spin–orbit coupling is left out, which can move the gradients at and beside Te. In our tests it moved some heavy elements' by next to nothing, and Bi's in Bi₂Se₃ by over half."], "caution": "Some of these results are doubtful; see the notes after them.", "structure": {"cell": {"a": 3.657, "b": 4.843, "c": 5.852}, "sites": [["Fe", "2a", 0, 0.2242, 0], ["Te", "2a", 0, 0.4643, 0.3736], ["S", "2a", 0, 0.0376, 0.6354]], "relaxed_in": "r²SCAN", "starting_structure": "a calculated one from the Open Quantum Materials Database"}, "values": {"sites": {"Fe": {"Vzz_1e21_V_per_m2": -2.6, "asymmetry": 0.84}, "Te": {"Vzz_1e21_V_per_m2": 50.8, "asymmetry": 0.14}, "S": {"Vzz_1e21_V_per_m2": 10.3, "asymmetry": 0.36, "Vzz_axis": "towards a neighbouring Te", "isotope": "33S", "quadrupole_coupling_size_MHz": 17.2, "highest_NQR_line_MHz": 8.81}}}, "ground_state": {"method": "r²SCAN", "program": "dft", "energy_above_hull_meV_per_atom": 171, "magnetic_order": "none"}, "notes_on_the_results": {"notes": ["By Löwdin's projections, S's p orbital along the axis of Vzz holds 1.34 electrons, and the two across it 1.60 each on average. These counts move charge from anions to cations, so they compare only between sites with like neighbours, and to about 0.03 electron. In our tests such counts followed large changes of a gradient, but not always those of about 10%.", "Where the asymmetry is near 1, Vzz's sign and axis say little.", "The remaining notes are on the crystal's structure and ground state.", "Without spin–orbit coupling, a narrow gap in r²SCAN of a compound of Sb, Te, Hg or Tl can be too wide as well as too narrow."]}, "run_times": {"this_property": ["r²SCAN single point with electric field gradients (6 atoms, 360 k-points): 11 s on 4 vCPUs (AMD EPYC).", "r²SCAN single point (6 atoms, 360 k-points): 16 s on 4 vCPUs (AMD EPYC).", "Together these used 1.8 vCPU-minutes."]}}